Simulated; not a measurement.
{"material": "amorphous Bi₅₄Ti₂₇Zn₁₉ oxide", "family": "optical oxide films and glasses", "design": {"base": "Bi", "second": "Ti", "second_percent": 27, "third": "Zn", "third_percent": 19, "fourth": null, "fourth_percent": 0}, "nominal_atomic_percent": {"Bi": 21.26, "O": 60.63, "Ti": 10.63, "Zn": 7.48}, "method": "One cell of this glass, which learned potentials quenched from the melt and DFT then relaxed. One cell's values scatter about the glass's. Springs kept the hot anions from pairing. So fast a quench leaves more disorder than a real glass has, and the composition may really crystallise or unmix. VASP then calculated the cells in r²SCAN+rVV10 at one k-point, without spin. A cell counts as relaxed if no force is over 0.15 eV/Å. A learned potential proposes how the ions follow a strain or a field, and directions in which it slides are pinned. That can leave one cell's modulus a fifth too high. The moduli are Voigt's averages, an upper bound. Neighbours are counted within 1.32 times the cation's usual distance to its three nearest anions, and their means are over the cations. The mean bond length averages each kind of bond's median. The formation energy is from the elements' crystals and molecules, whose runs had their own cutoff and k-meshes, with no correction. The electrons' responses are plain r²SCAN's. The spectrum is of independent electrons on a finer mesh, with the empty bands raised by HSE06's shift. Tauc's line is fitted where α is 30,000 to 200,000 per cm, and no gap is given where it ends well below the cells' lowest transitions. The index is at 633 nm, from ε∞ in a finite field, with that spectrum's dispersion.", "check_against_measurements": {"summary": "Against measurements on dense films and bulk glasses of oxides and oxynitrides, this method's mean error, and its root-mean-square error in a change, were: density 1% low and 5% (45 cases); Young's modulus 18% low and 21% (29 cases); index 1% high and 3% (34 cases); dielectric constant κ 3% low and 37% (76 cases); Tauc gap 13% low and 23% (31 cases, and 1 with no value). Over amorphous materials of all sorts, they were 1% high and 2% for 50 bond lengths, and 1% high and 13% for 53 coordination numbers. No formation energy or thermal conductivity was compared.", "properties": {"density": {"bar": "met", "least_change_taken_as_resolved": "12%"}, "Young's modulus": {"bar": "missed, with an error in a change of 21% (23% among films), against a bar of 11% and 64% for predicting no change", "least_change_taken_as_resolved": "26%"}, "refractive index": {"bar": "missed, with an error in a change of 4.1% among films, against a bar of 3.5% and 19% for predicting no change", "least_change_taken_as_resolved": "7%"}, "dielectric constant κ": {"bar": "missed, with an error in a change of 37% (45% among films), against a bar of 15% and 90% for predicting no change", "least_change_taken_as_resolved": "57%"}, "Tauc gap": {"bar": "missed, with an error in a change of 23%, against a bar of 9% and 39% for predicting no change", "least_change_taken_as_resolved": "26%"}, "mean bond length": {"bar": "missed, with an error in a change of 2.7% among films, against a bar of 2% and 22% for predicting no change", "least_change_taken_as_resolved": "4%"}, "mean coordination number": {"bar": "missed, with an error in a change of 13% (15% among films), against a bar of 10% and 69% for predicting no change", "least_change_taken_as_resolved": "17%"}}}, "atoms_in_the_cell": {"Bi": 22, "O": 62, "Ti": 11, "Zn": 7}, "density_g_per_cm3": 7.278, "youngs_modulus_gpa": 67.024, "mean_coordination": 5.175, "mean_bond_length_angstrom": 2.141, "formation_energy_ev_per_atom": -1.996, "bulk_modulus_gpa": 55.35, "shear_modulus_gpa": 25.815, "failures": [], "structure_from_the_learned_potential": {"cubic_cell_side_angstrom": 11.56, "positions_angstrom": {"Bi": [[4.82, 5.545, 1.186], [4.196, 0.002, 2.082], [11.055, 1.562, 9.097], [9.631, 0.36, 3.742], [11.463, 7.662, 5.581], [8.013, 3.202, 6.771], [8.127, 7.086, 6.37], [2.844, 3.142, 7.819], [10.566, 4.584, 3.761], [6.463, 2.841, 3.176], [11.503, 2.272, 1.082], [6.769, 9.041, 2.786], [1.762, 10.095, 7.754], [4.822, 0.758, 5.504], [11.129, 7.662, 9.108], [3.565, 6.534, 9.7], [1.751, 8.14, 1.769], [7.739, 0.517, 0.531], [2.918, 6.418, 6.215], [10.422, 10.207, 11.185], [7.783, 10.966, 8.53], [7.714, 7.249, 10.525]], "O": [[4.408, 2.189, 3.738], [5.589, 10.78, 7.764], [9.361, 0.219, 9.931], [8.449, 4.924, 3.789], [3.038, 4.431, 10.328], [4.921, 8.661, 9.546], [0.318, 9.158, 3.096], [5.362, 4.721, 3.375], [6.598, 8.5, 6.861], [9.166, 8.779, 9.988], [2.745, 9.643, 3.463], [3.203, 10.626, 9.729], [1.765, 3.156, 0.445], [6.735, 5.356, 6.328], [0.573, 5.675, 11.342], [6.179, 0.866, 1.949], [10.21, 4.3, 1.375], [3.593, 7.66, 0.115], [0.171, 0.294, 3.407], [2.939, 5.285, 2.621], [3.862, 1.339, 7.34], [5.473, 5.85, 10.162], [2.343, 9.856, 0.593], [6.057, 7.244, 1.89], [10.764, 5.466, 5.82], [6.848, 3.731, 8.543], [0.167, 9.702, 9.586], [1.788, 2.267, 9.416], [4.596, 3.264, 1.059], [4.488, 6.622, 7.608], [10.581, 2.117, 4.775], [2.179, 0.463, 4.96], [0.864, 4.801, 8.633], [11.212, 6.406, 2.701], [1.614, 3.041, 3.708], [7.082, 7.334, 4.158], [1.122, 2.693, 6.526], [7.112, 4.908, 1.293], [5.436, 10.199, 3.964], [9.303, 5.886, 11.023], [6.624, 2.009, 5.293], [0.656, 9.879, 5.75], [3.58, 9.278, 6.666], [6.515, 0.249, 10.035], [10.994, 3.06, 10.637], [7.853, 6.582, 8.564], [4.15, 7.177, 4.755], [1.455, 8.043, 7.938], [9.773, 8.174, 4.443], [10.268, 8.12, 7.242], [3.428, 4.481, 5.429], [9.32, 9.97, 2.341], [9.942, 3.033, 7.918], [7.484, 1.436, 8.0], [3.394, 0.946, 0.285], [9.172, 1.425, 1.996], [8.885, 7.15, 1.847], [0.216, 0.533, 11.258], [4.781, 2.257, 9.836], [11.202, 8.06, 0.781], [7.649, 2.502, 11.149], [5.149, 10.059, 0.782]], "Ti": [[0.892, 1.875, 4.85], [6.603, 2.25, 9.593], [3.513, 2.741, 11.351], [7.614, 6.115, 2.622], [3.332, 3.957, 3.679], [1.295, 10.522, 4.176], [3.981, 9.374, 11.134], [10.68, 6.097, 0.807], [1.107, 4.193, 10.338], [5.122, 8.999, 7.707], [10.189, 8.415, 2.663]], "Zn": [[1.97, 11.483, 10.995], [6.157, 5.558, 8.285], [5.669, 5.979, 4.847], [4.511, 0.355, 9.028], [8.579, 4.126, 0.214], [11.303, 4.161, 7.139], [4.104, 9.073, 4.736]]}}, "structure_relaxed_by_dft": {"cubic_cell_side_angstrom": 11.447, "positions_angstrom": {"Bi": [[4.738, 5.447, 1.143], [4.12, 0.027, 2.126], [10.973, 1.532, 9.035], [9.493, 0.361, 3.744], [11.328, 7.709, 5.523], [7.974, 3.188, 6.646], [8.059, 6.984, 6.221], [2.924, 3.116, 7.782], [10.486, 4.548, 3.785], [6.431, 2.792, 3.022], [11.397, 2.251, 1.168], [6.652, 8.992, 2.688], [1.716, 10.023, 7.705], [4.897, 0.696, 5.48], [10.879, 7.584, 8.983], [3.494, 6.487, 9.603], [1.752, 8.012, 1.789], [7.688, 0.45, 0.489], [2.796, 6.346, 6.168], [10.351, 10.091, 11.131], [7.748, 10.8, 8.413], [7.537, 7.177, 10.446]], "O": [[4.382, 2.13, 3.689], [5.558, 10.642, 7.64], [9.27, 0.254, 9.85], [8.359, 4.893, 3.79], [3.065, 4.429, 10.309], [4.959, 8.579, 9.485], [0.286, 9.053, 3.108], [5.288, 4.67, 3.298], [6.534, 8.417, 6.714], [9.0, 8.772, 9.902], [2.711, 9.537, 3.383], [3.153, 10.453, 9.594], [1.807, 3.099, 0.497], [6.618, 5.233, 6.238], [0.607, 5.654, 11.283], [6.15, 0.772, 1.961], [10.121, 4.272, 1.404], [3.562, 7.56, 0.135], [0.164, 0.328, 3.325], [2.867, 5.197, 2.573], [3.797, 1.261, 7.279], [5.439, 5.813, 10.046], [2.339, 9.752, 0.595], [5.978, 7.171, 1.807], [10.653, 5.47, 5.828], [6.856, 3.721, 8.48], [0.181, 9.577, 9.491], [1.847, 2.266, 9.414], [4.64, 3.151, 1.047], [4.43, 6.631, 7.512], [10.464, 2.082, 4.797], [2.2, 0.461, 4.892], [0.95, 4.778, 8.585], [11.079, 6.384, 2.723], [1.564, 3.012, 3.679], [6.941, 7.25, 4.097], [1.15, 2.68, 6.511], [7.052, 4.857, 1.246], [5.343, 10.164, 3.95], [9.216, 5.842, 10.902], [6.701, 1.938, 5.135], [0.555, 9.896, 5.681], [3.511, 9.186, 6.61], [6.444, 0.193, 9.936], [10.901, 3.061, 10.573], [7.789, 6.56, 8.464], [4.002, 7.089, 4.654], [1.338, 7.932, 7.756], [9.568, 8.188, 4.407], [10.042, 8.19, 7.138], [3.401, 4.401, 5.397], [9.206, 9.924, 2.249], [9.87, 3.006, 7.871], [7.384, 1.407, 7.858], [3.476, 0.86, 0.191], [9.069, 1.455, 1.991], [8.778, 7.092, 1.81], [0.228, 0.549, 11.195], [4.755, 2.265, 9.667], [11.076, 8.01, 0.78], [7.594, 2.454, 11.042], [5.122, 9.892, 0.876]], "Ti": [[0.906, 1.848, 4.86], [6.584, 2.234, 9.463], [3.516, 2.662, 11.221], [7.514, 6.045, 2.596], [3.315, 3.886, 3.644], [1.268, 10.452, 4.099], [3.968, 9.27, 11.059], [10.555, 6.049, 0.813], [1.125, 4.154, 10.297], [5.071, 8.845, 7.616], [10.04, 8.357, 2.637]], "Zn": [[1.957, 11.359, 10.871], [6.099, 5.512, 8.162], [5.533, 5.907, 4.794], [4.504, 0.307, 8.954], [8.538, 4.065, 0.17], [11.23, 4.156, 7.131], [4.044, 8.98, 4.698]]}}, "run_times": ["melt and quench on the learned potential PET-MAD-S 1.6 (with VASP's single points, to correct its pressure), 6 runs (102 to 104 atoms): 9,543 to 10,578 s each on 4 vCPUs (AMD EPYC).", "r²SCAN+rVV10 relaxation in VASP, 6 runs (102 to 104 atoms): 947 to 29,114 s each on 16 vCPUs (AMD EPYC, Intel Xeon).", "r²SCAN response to a field in VASP, 4 runs (102 to 104 atoms): 2,330 to 8,279 s each on 16 vCPUs (AMD EPYC, Intel Xeon).", "r²SCAN response to a field in VASP (again, by damped steps, as the Born charges had missed their sum rule), 2 runs (104 atoms): 2,650 to 4,621 s each on 16 vCPUs (AMD EPYC).", "r²SCAN+rVV10 force constants in VASP, 2 runs (102 to 104 atoms): 4,086 to 4,888 s each on 16 vCPUs (AMD EPYC, Intel Xeon).", "r²SCAN+rVV10 elastic constants in VASP, 6 runs (102 to 104 atoms): 4,783 to 9,252 s each on 16 vCPUs (AMD EPYC, Intel Xeon).", "HSE06 levels in VASP, 4 runs (102 to 104 atoms): 254 to 436 s each on 16 vCPUs (AMD EPYC, Intel Xeon).", "r²SCAN optical spectrum in VASP, 4 runs (102 to 104 atoms): 522 to 1,420 s each on 16 vCPUs (AMD EPYC, Intel Xeon).", "r²SCAN response to a field in VASP (again, by damped steps, as the Born charges had missed their sum rule), with no result, 2 runs: 2,662 to 4,169 s each on 16 vCPUs (Intel Xeon)."]}